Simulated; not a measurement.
{"material": "Ir on AlGaAs₂(001)", "family": "semiconductors under one contact", "design": {"semiconductor": "AlGaAs2", "face": "(001)", "contact": "Ir"}, "name": "Ir on AlGaAs₂(001)", "semiconductor": "AlGaAs2", "semiconductor_face": "(001)", "contact": "Ir", "contact_structure": "fcc", "contact_space_group": "Fm-3m", "spin": "none, so any magnetic order is left out", "terminating_element": null, "segregated_element": null, "method": "Periodic cells of alternating semiconductor and contact, each with two interfaces and its own orientation of the contact, which takes the strain. The learned potential PET-MAD chose each cell's endings and arrangement. Our DFT code then relaxed all but the semiconductor's middle in r²SCAN (PAW, 480 eV). A barrier joins r²SCAN's Fermi level to the bulk's HSE06 band edges through the electrostatic potential in that middle, with spin–orbit coupling in the valence edge. It and the interface energy are means of the cell's two interfaces. The interface energy is against the bulk semiconductor and the strained contact, whose strain energy is the learned potential's, at the chemical potentials given, which are in the middle of any range that is left free, and against the pure element for any added atoms. That with no reservoir has each cell at the potentials that favour it least, of those that the two crystals allow with the difference between the two mixed elements held as given. A relaxation has settled once its forces are under 0.12 eV/Å and the next step promises under 0.03 eV, or once they are under 0.35 eV/Å and two steps have gained under 0.03 eV.", "check_against_measurements": {"summary": "The calculated electron barriers were compared with 84 published values, for cleanly laid metals and a few silicides on 16 semiconductors, and their difference between two semiconductors under one contact was 0.42 eV off (root mean square), or 0.38 eV without two partly finished cases. Diamond, SiC, GaN and ZnO were then set aside, as their barriers had been 0.6 to 1.2 eV off in separate checks of changing the contact, and on the other eleven it was 0.30 eV off, against 0.58 eV for predicting none, with barriers that were 0.16 eV too low on average, and nearly 0.4 eV on ZnS, ZnTe and CdTe. The difference between two contacts on one III–V crystal was worse than predicting none, and so was that between two nitrides or other such compounds on Si or Ge. On Ge, counting a later comparison, six of the seven contacts that were calculated under 0.35 eV measure 0.49 to 0.60. The ordered alloys, InAs, GaSb, AlSb, AlP, BP, BAs, BeTe, CdSe, the polar faces of CdS, compound contacts on any of these but Si and Ge, hole barriers, interface energies and the effect of changing the face are unchecked.", "properties": {"electron barrier": {"bar": "missed, with an error in a change of 0.42 eV, against a bar of 0.40 and 1.50 for predicting no change, once two partly finished cases are counted", "least_change_taken_as_resolved": "0.45 eV"}}, "failed": {"a barrier's change between two contacts on one III–V crystal": "an error in a change of 0.22 eV, against a bar of 0.40 and 0.17 for predicting no change", "a barrier's change between two nitrides or other such compounds on Si or Ge": "an error in a change of 0.36 eV, against a bar of 0.40 and 0.26 for predicting no change"}}, "notes": ["arsenic's chemical potential is against its layers as r²SCAN relaxed them, which lie much further apart than in grey arsenic", "every interface is clean and at 0 K; the search lets the outer 3 to 4 Å of each crystal mix, which for a reactive metal can take up most or all of the contact, as that may be only 11 Å thick", "the search is short and can miss the lowest arrangement, and the barriers have no image lowering or band bending", "the k-mesh is shifted to leave out the zone's centre, so states at a band's very edge aren't sampled; a negative barrier means that the Fermi level lies in the band, and its size is rough", "VASP supplied the band edges' small steps from the k-mesh to the true extrema, and the spin–orbit shift", "the two mixed elements' chemical potentials differ as the energies of formation of AlAs and GaAs do, or as nearly as the contact allows", "AlGaAs₂ is an ordered crystal, which stands for the alloy with equal parts", "a parent compound's calculated gap is 0.2 to 0.4 eV too narrow, so this crystal's is probably narrower than the real alloy's"], "caution": "Some of these results are doubtful; see the notes after them.", "electron_barrier_eV": 0.98, "hole_barrier_eV": 0.76, "hse06_band_gap_eV": 1.74, "interface_energy_J_per_m2": null, "interface_energy_with_no_reservoir_J_per_m2": null, "values_are": "means over the cells", "cells_without_a_result": 0, "barrier_standard_error_eV": 0.09, "barrier_standard_error_is": "from the difference between a cell's two interfaces", "chemical_potentials_against_the_elements_eV": {"Al": -0.79, "Ga": -0.45, "As": -0.45, "Ir": 0.0}, "cells": [{"contact_face": "(100)", "contact_strains_percent": [-1.5, -1.5], "area_angstrom2": 64.5, "formula": "Al21As34Ga17Ir63", "electron_barrier_eV": 0.82, "hole_barrier_eV": 0.92, "interface_energy_J_per_m2": null, "rough_electron_barriers_at_the_semiconductors_upper_and_lower_faces_from_the_field_in_its_middle_eV": [1.01, 0.63], "k_mesh": [4, 4, 1], "largest_force_eV_per_angstrom": 0.077, "relaxation_settled": true, "thickest_mixed_layer_angstrom": 2.2, "contact_atoms": 63, "contact_atoms_over_3.6_angstrom_from_the_semiconductors": 36, "structure_from_the_learned_potential": {"lattice_angstrom": [[8.029, 0.0, 0.0], [0.0, 8.029, 0.0], [3.882, -0.154, 38.145]], "species": ["Ir", "Ir", "Ir", "Ir", "Ir", "Ir", "Ir", "Ir", "Ir", "Ir", "Ir", "Ir", "Ir", "Ir", "Ir", "Ir", "Ir", "Ir", "Al", "Al", "Al", "Al", "Ga", "As", "As", "Ir", "As", "As", "As", "As", "Ga", "Ga", "Ga", "Ga", "As", "As", "As", "As", "Al", "Al", "Al", "Al", "As", "As", "As", "As", "Ga", "Ga", "Ga", "Ga", "As", "As", "As", "As", "Al", "Al", "Al", "Al", "As", "As", "As", "As", "Ga", "Ga", "Ga", "Ga", "As", "As", "As", "As", "Al", "Al", "Al", "Al", "As", "As", "As", "As", "Ga", "Ga", "Ga", "Al", "As", "As", "Ir", "Ir", "Ga", "Ir", "As", "As", "Ir", "Ir", "Ir", "Ir", "Ir", "Al", "Al", "Al", "Al", "Ir", "Ir", "Ir", "Ir", "Ir", "Ir", "Ir", "Ir", "Ir", "Ir", "Ir", "Ir", "Ir", "Ir", "Ir", "Ir", "Ir", "Ir", "Ir", "Ir", "Ir", "Ir", "Ir", "Ir", "Ir", "Ir", "Ir", "Ir", "Ir", "Ir", "Ir", "Ir", "Ir", "Ir", "Ir", "Ir"], "cartesian_positions_angstrom": [[2.017, 7.608, -14.594], [2.025, 4.915, -14.528], [2.03, 2.23, -14.507], [7.387, 7.61, -14.495], [4.718, 7.605, -14.492], [4.737, 2.274, -14.458], [4.71, 4.9, -14.452], [7.362, 2.252, -14.442], [7.361, 4.904, -14.435], [3.357, 0.872, -12.65], [3.324, 6.274, -12.656], [0.722, 6.264, -12.626], [6.027, 6.285, -12.578], [0.709, 3.554, -12.552], [3.348, 3.569, -12.551], [6.018, 0.927, -12.526], [0.696, 0.851, -12.502], [6.01, 3.63, -12.143], [7.57, 5.032, -10.854], [4.539, 2.102, -10.845], [7.509, 2.199, -10.838], [4.583, 5.223, -10.826], [7.095, 7.569, -10.739], [2.174, 0.43, -10.582], [2.046, 3.599, -10.448], [2.095, 6.058, -10.182], [0.14, 6.125, -8.656], [3.992, 5.959, -8.567], [4.76, 2.001, -8.405], [7.299, 2.056, -8.396], [4.135, 7.968, -7.159], [7.917, 4.106, -7.105], [4.035, 4.032, -7.088], [7.998, 0.036, -7.085], [6.042, -0.039, -5.627], [5.988, 4.055, -5.613], [2.059, 0.025, -5.765], [1.966, 3.989, -5.739], [6.022, 6.022, -4.256], [6.022, 2.007, -4.256], [2.007, 6.022, -4.256], [2.007, 2.007, -4.256], [0.0, 6.022, -2.844], [0.0, 2.007, -2.844], [4.015, 6.022, -2.844], [4.015, 2.007, -2.844], [0.0, 0.0, -1.422], [0.0, 4.015, -1.422], [4.015, 0.0, -1.422], [4.015, 4.015, -1.422], [6.022, 0.0, 0.0], [6.022, 4.015, 0.0], [2.007, 0.0, 0.0], [2.007, 4.015, 0.0], [6.022, 6.022, 1.411], [6.022, 2.007, 1.411], [2.007, 6.022, 1.411], [2.007, 2.007, 1.411], [0.0, 6.022, 2.822], [0.0, 2.007, 2.822], [4.015, 6.022, 2.822], [4.015, 2.007, 2.822], [0.0, 0.0, 4.245], [0.0, 4.015, 4.245], [4.015, 0.0, 4.245], [4.015, 4.015, 4.245], [6.011, 0.007, 5.654], [6.009, 3.996, 5.64], [2.023, 0.021, 5.706], [2.025, 3.987, 5.705], [6.045, 6.007, 7.007], [2.02, 6.019, 7.073], [5.942, 2.011, 7.062], [2.037, 2.004, 7.184], [7.942, 2.015, 8.444], [0.003, 6.002, 8.422], [4.064, 5.991, 8.462], [4.047, 1.992, 8.702], [7.641, 0.015, 9.836], [7.674, 3.985, 9.914], [4.654, 7.869, 9.926], [4.596, 4.119, 9.962], [0.229, 5.895, 11.73], [0.969, 2.592, 11.808], [6.232, 7.581, 11.887], [6.176, 4.395, 11.88], [5.803, 1.992, 12.0], [0.892, 0.242, 12.084], [3.341, 7.744, 12.117], [3.385, 4.57, 12.204], [4.49, 6.134, 13.69], [1.617, 6.109, 13.775], [1.883, 3.425, 13.899], [4.633, 0.76, 13.918], [4.625, 3.416, 13.96], [7.031, 6.087, 14.024], [7.266, 0.663, 14.066], [7.285, 3.449, 14.071], [2.021, 0.831, 14.153], [3.221, 4.804, 15.802], [0.546, 4.766, 15.83], [0.541, 2.064, 15.847], [3.241, 7.414, 15.844], [3.28, 2.128, 15.856], [5.938, 2.074, 15.882], [5.897, 7.433, 15.885], [0.543, 7.434, 15.87], [5.894, 4.768, 15.877], [4.585, 6.098, 17.842], [4.567, 3.434, 17.83], [4.551, 0.755, 17.806], [1.928, 6.093, 17.791], [1.902, 3.436, 17.768], [1.895, 0.734, 17.775], [7.26, 6.093, 17.78], [7.252, 3.444, 17.79], [7.25, 0.738, 17.786], [3.229, 4.758, 19.741], [3.212, 2.092, 19.725], [3.228, 7.445, 19.736], [0.567, 4.763, 19.772], [0.549, 2.093, 19.726], [0.561, 7.443, 19.757], [5.923, 4.768, 19.739], [5.9, 2.094, 19.749], [5.913, 7.449, 19.793], [1.901, 3.437, 21.725], [1.897, 0.763, 21.701], [1.901, 6.106, 21.708], [7.249, 3.425, 21.706], [7.266, 0.77, 21.685], [7.266, 6.098, 21.693], [4.558, 3.43, 21.726], [4.55, 0.773, 21.696], [4.552, 6.09, 21.693]]}, "structure_relaxed_in_r2scan": {"lattice_angstrom": [[8.029, 0.0, 0.0], [0.0, 8.029, 0.0], [3.912, -0.324, 38.258]], "species": ["Ir", "Ir", "Ir", "Ir", "Ir", "Ir", "Ir", "Ir", "Ir", "Ir", "Ir", "Ir", "Ir", "Ir", "Ir", "Ir", "Ir", "Ir", "Al", "Al", "Al", "Al", "Ga", "As", "As", "Ir", "As", "As", "As", "As", "Ga", "Ga", "Ga", "Ga", "As", "As", "As", "As", "Al", "Al", "Al", "Al", "As", "As", "As", "As", "Ga", "Ga", "Ga", "Ga", "As", "As", "As", "As", "Al", "Al", "Al", "Al", "As", "As", "As", "As", "Ga", "Ga", "Ga", "Ga", "As", "As", "As", "As", "Al", "Al", "Al", "Al", "As", "As", "As", "As", "Ga", "Ga", "Ga", "Al", "As", "As", "Ir", "Ir", "Ga", "Ir", "As", "As", "Ir", "Ir", "Ir", "Ir", "Ir", "Al", "Al", "Al", "Al", "Ir", "Ir", "Ir", "Ir", "Ir", "Ir", "Ir", "Ir", "Ir", "Ir", "Ir", "Ir", "Ir", "Ir", "Ir", "Ir", "Ir", "Ir", "Ir", "Ir", "Ir", "Ir", "Ir", "Ir", "Ir", "Ir", "Ir", "Ir", "Ir", "Ir", "Ir", "Ir", "Ir", "Ir", "Ir", "Ir"], "cartesian_positions_angstrom": [[2.008, 7.755, -14.643], [2.004, 5.077, -14.581], [2.003, 2.413, -14.601], [7.369, 7.765, -14.573], [4.693, 7.761, -14.59], [4.701, 2.45, -14.59], [4.683, 5.077, -14.57], [7.35, 2.437, -14.554], [7.351, 5.075, -14.54], [3.381, 1.09, -12.746], [3.325, 6.445, -12.675], [0.693, 6.432, -12.635], [5.993, 6.427, -12.65], [0.676, 3.744, -12.601], [3.352, 3.756, -12.603], [6.003, 1.11, -12.674], [0.661, 1.062, -12.61], [6.011, 3.779, -12.123], [7.512, 5.209, -10.844], [4.557, 2.235, -10.891], [7.501, 2.332, -10.856], [4.599, 5.351, -10.846], [7.041, 7.776, -10.874], [2.172, 0.097, -10.969], [2.034, 3.533, -10.504], [2.056, 5.906, -10.124], [0.112, 5.969, -8.577], [3.986, 5.905, -8.547], [4.762, 1.968, -8.433], [7.288, 2.01, -8.408], [4.107, 7.933, -7.163], [7.956, 4.035, -7.068], [4.066, 3.984, -7.087], [7.995, -0.049, -7.132], [6.038, -0.042, -5.645], [6.007, 4.037, -5.604], [2.037, 0.021, -5.765], [2.003, 3.967, -5.717], [6.022, 6.022, -4.256], [6.022, 2.007, -4.256], [2.007, 6.022, -4.256], [2.007, 2.007, -4.256], [0.0, 6.022, -2.844], [0.0, 2.007, -2.844], [4.015, 6.022, -2.844], [4.015, 2.007, -2.844], [0.0, 0.0, -1.422], [0.0, 4.015, -1.422], [4.015, 0.0, -1.422], [4.015, 4.015, -1.422], [6.022, 0.0, 0.0], [6.022, 4.015, 0.0], [2.007, 0.0, 0.0], [2.007, 4.015, 0.0], [6.022, 6.022, 1.411], [6.022, 2.007, 1.411], [2.007, 6.022, 1.411], [2.007, 2.007, 1.411], [0.0, 6.022, 2.822], [0.0, 2.007, 2.822], [4.015, 6.022, 2.822], [4.015, 2.007, 2.822], [0.0, 0.0, 4.245], [0.0, 4.015, 4.245], [4.015, 0.0, 4.245], [4.015, 4.015, 4.245], [6.004, 0.021, 5.648], [6.009, 4.0, 5.632], [2.026, 0.021, 5.692], [2.02, 3.996, 5.693], [6.015, 6.016, 7.009], [2.046, 6.024, 7.088], [5.935, 2.021, 7.083], [2.059, 2.007, 7.175], [7.965, 1.987, 8.441], [-0.006, 6.034, 8.396], [4.068, 5.996, 8.51], [4.035, 2.046, 8.704], [7.606, 0.005, 9.856], [7.603, 4.008, 9.774], [4.75, 7.936, 9.869], [4.633, 4.139, 10.039], [0.333, 5.851, 11.685], [0.895, 2.568, 11.89], [6.28, 7.61, 11.954], [6.348, 4.334, 11.874], [5.772, 1.993, 11.991], [0.95, 0.171, 12.063], [3.395, 7.772, 12.089], [3.27, 4.562, 12.237], [4.475, 6.138, 13.676], [1.619, 6.059, 13.794], [1.877, 3.412, 13.983], [4.612, 0.765, 13.917], [4.612, 3.439, 13.953], [7.036, 6.055, 13.938], [7.306, 0.639, 14.027], [7.295, 3.43, 14.061], [2.029, 0.837, 14.121], [3.225, 4.815, 15.802], [0.541, 4.768, 15.852], [0.559, 2.056, 15.89], [3.233, 7.443, 15.855], [3.294, 2.135, 15.871], [5.957, 2.076, 15.837], [5.923, 7.431, 15.866], [0.554, 7.445, 15.882], [5.916, 4.782, 15.872], [4.586, 6.105, 17.845], [4.584, 3.436, 17.838], [4.581, 0.752, 17.82], [1.935, 6.105, 17.81], [1.922, 3.452, 17.798], [1.923, 0.748, 17.799], [7.252, 6.105, 17.796], [7.254, 3.445, 17.809], [7.25, 0.74, 17.798], [3.248, 4.768, 19.762], [3.23, 2.097, 19.751], [3.242, 7.452, 19.755], [0.576, 4.769, 19.774], [0.556, 2.095, 19.739], [0.574, 7.446, 19.772], [5.93, 4.77, 19.749], [5.913, 2.088, 19.765], [5.924, 7.444, 19.812], [1.918, 3.441, 21.728], [1.914, 0.765, 21.745], [1.918, 6.11, 21.732], [7.261, 3.431, 21.738], [7.265, 0.763, 21.718], [7.274, 6.096, 21.725], [4.576, 3.431, 21.745], [4.572, 0.761, 21.738], [4.573, 6.088, 21.74]]}}, {"contact_face": "(110)", "contact_strains_percent": [4.4, -1.5], "area_angstrom2": 64.5, "formula": "Al21As32Ga18Ir57", "electron_barrier_eV": 1.07, "hole_barrier_eV": 0.67, "interface_energy_J_per_m2": null, "depth_of_the_deepest_atom_whose_bonding_differs_from_the_bulks_angstrom": 4.3, "k_mesh": [6, 2, 1], "largest_force_eV_per_angstrom": 0.052, "relaxation_settled": true, "thickest_mixed_layer_angstrom": 3.0, "contact_atoms": 57, "contact_atoms_over_3.6_angstrom_from_the_semiconductors": 27, "structure_from_the_learned_potential": {"lattice_angstrom": [[4.015, 4.015, 0.0], [-8.029, 8.029, 0.0], [2.398, -4.956, 36.806]], "species": ["Ir", "Ir", "Ir", "Ir", "Ir", "Ir", "Ir", "Ir", "Ir", "Ir", "Ir", "Ir", "Al", "Al", "Ir", "Ir", "Ir", "Ir", "Al", "As", "Al", "Ga", "Al", "As", "As", "As", "Ga", "Ga", "Ga", "Ga", "As", "As", "As", "As", "Al", "Al", "Al", "Al", "As", "As", "As", "As", "Ga", "Ga", "Ga", "Ga", "As", "As", "As", "As", "Al", "Al", "Al", "Al", "As", "As", "As", "As", "Ga", "Ga", "Ga", "Ga", "As", "As", "As", "As", "Al", "Al", "Al", "Al", "As", "As", "As", "As", "Ga", "Ga", "Ga", "Ga", "As", "As", "As", "Ir", "Ir", "Ir", "As", "Ir", "Ir", "Ga", "Al", "Al", "Al", "Ir", "Ir", "Ir", "Al", "Ir", "Ir", "Ir", "Ir", "Ir", "Ir", "Ir", "Ir", "Ir", "Ir", "Ir", "Ir", "Ir", "Ir", "Ir", "Ir", "Ir", "Ir", "Ir", "Ir", "Ir", "Ir", "Ir", "Ir", "Ir", "Ir", "Ir", "Ir", "Ir", "Ir", "Ir", "Ir", "Ir"], "cartesian_positions_angstrom": [[-0.829, 6.856, -13.784], [-3.483, 9.498, -13.761], [-5.539, 7.538, -13.751], [1.83, 4.16, -13.741], [-0.144, 2.153, -13.716], [-2.796, 4.828, -13.732], [-3.893, 11.814, -12.445], [-5.083, 5.221, -12.427], [-5.778, 9.83, -12.398], [-0.499, 4.54, -12.398], [1.487, 6.498, -12.364], [-3.119, 7.247, -12.246], [-0.872, 6.92, -11.21], [-3.281, 9.506, -11.137], [-0.168, 2.169, -10.995], [1.822, 4.098, -11.044], [-5.646, 7.52, -11.059], [-2.753, 4.824, -10.934], [-3.916, 11.862, -9.909], [-3.768, 6.71, -9.859], [-5.966, 9.83, -9.823], [-0.455, 4.45, -9.714], [1.831, 6.021, -9.565], [0.103, 7.6, -9.052], [-3.948, 9.695, -8.452], [-0.031, 1.848, -8.276], [-0.05, 4.158, -7.197], [-3.947, 7.404, -7.039], [-3.994, 11.707, -6.972], [-4.03, 4.79, -6.923], [-1.989, 8.029, -5.662], [-5.973, 7.998, -5.67], [1.957, 4.009, -5.708], [-2.001, 4.055, -5.686], [-2.007, 6.022, -4.256], [-2.007, 10.037, -4.256], [2.007, 2.007, -4.256], [2.007, 6.022, -4.256], [0.0, 6.022, -2.844], [-4.015, 6.022, -2.844], [-4.015, 10.037, -2.844], [0.0, 2.007, -2.844], [0.0, 8.029, -1.422], [-4.015, 8.029, -1.422], [0.0, 0.0, -1.422], [0.0, 4.015, -1.422], [-2.007, 8.029, 0.0], [-6.022, 8.029, 0.0], [2.007, 4.015, 0.0], [-2.007, 4.015, 0.0], [-2.007, 6.022, 1.411], [-2.007, 10.037, 1.411], [2.007, 2.007, 1.411], [2.007, 6.022, 1.411], [0.0, 6.022, 2.822], [-4.015, 6.022, 2.822], [-4.015, 10.037, 2.822], [0.0, 2.007, 2.822], [0.0, 8.029, 4.245], [-4.015, 8.029, 4.245], [0.0, 0.0, 4.245], [0.0, 4.015, 4.245], [-2.021, 8.038, 5.674], [-6.023, 8.003, 5.707], [2.018, 4.002, 5.658], [-2.003, 4.015, 5.652], [1.974, 6.013, 7.05], [1.992, 2.008, 7.077], [-1.927, 6.022, 7.07], [-2.012, 10.006, 7.148], [-3.95, 5.978, 8.472], [-0.024, 2.104, 8.474], [0.04, 6.187, 8.496], [-4.076, 10.102, 8.582], [-0.441, 4.192, 9.794], [-3.93, 8.009, 9.852], [3.848, 4.193, 9.943], [-3.572, 4.812, 10.687], [-1.659, 6.907, 11.008], [-6.077, 7.171, 11.264], [1.946, 5.884, 11.603], [-1.463, 4.477, 11.995], [-3.797, 7.298, 12.262], [-1.497, 9.005, 12.277], [1.8, 2.349, 12.271], [-0.022, 0.64, 12.355], [1.237, 4.398, 13.478], [-3.991, 9.442, 13.538], [-3.433, 4.899, 13.65], [-1.429, 6.854, 13.699], [-0.718, 2.615, 13.677], [-6.206, 7.278, 13.691], [1.564, 1.786, 14.704], [-1.107, 4.685, 14.894], [3.508, 3.904, 14.887], [0.882, 6.638, 14.973], [-3.78, 7.189, 14.994], [-1.712, 9.168, 15.046], [1.247, 4.228, 16.233], [-0.738, 2.218, 16.27], [-4.136, 9.592, 16.266], [-6.116, 7.593, 16.314], [-3.418, 4.915, 16.357], [-1.45, 6.916, 16.385], [3.578, 3.894, 17.601], [-1.799, 9.252, 17.673], [0.942, 6.563, 17.622], [1.585, 1.894, 17.593], [-3.792, 7.25, 17.683], [-1.093, 4.55, 17.658], [-4.108, 9.597, 19.02], [-1.446, 6.896, 19.018], [1.254, 4.231, 18.994], [-6.13, 7.578, 19.026], [-3.433, 4.908, 19.012], [-0.764, 2.207, 19.013], [-3.774, 7.25, 20.384], [-1.093, 4.563, 20.35], [1.577, 1.894, 20.321], [-1.761, 9.256, 20.363], [0.908, 6.576, 20.334], [3.586, 3.899, 20.355], [-3.446, 4.896, 21.694], [-0.771, 2.223, 21.707], [-6.12, 7.571, 21.711], [-1.428, 6.917, 21.681], [1.241, 4.232, 21.702], [-4.101, 9.588, 21.711]]}, "structure_relaxed_in_r2scan": {"lattice_angstrom": [[4.015, 4.015, 0.0], [-8.029, 8.029, 0.0], [2.39, -4.992, 36.768]], "species": ["Ir", "Ir", "Ir", "Ir", "Ir", "Ir", "Ir", "Ir", "Ir", "Ir", "Ir", "Ir", "Al", "Al", "Ir", "Ir", "Ir", "Ir", "Al", "As", "Al", "Ga", "Al", "As", "As", "As", "Ga", "Ga", "Ga", "Ga", "As", "As", "As", "As", "Al", "Al", "Al", "Al", "As", "As", "As", "As", "Ga", "Ga", "Ga", "Ga", "As", "As", "As", "As", "Al", "Al", "Al", "Al", "As", "As", "As", "As", "Ga", "Ga", "Ga", "Ga", "As", "As", "As", "As", "Al", "Al", "Al", "Al", "As", "As", "As", "As", "Ga", "Ga", "Ga", "Ga", "As", "As", "As", "Ir", "Ir", "Ir", "As", "Ir", "Ir", "Ga", "Al", "Al", "Al", "Ir", "Ir", "Ir", "Al", "Ir", "Ir", "Ir", "Ir", "Ir", "Ir", "Ir", "Ir", "Ir", "Ir", "Ir", "Ir", "Ir", "Ir", "Ir", "Ir", "Ir", "Ir", "Ir", "Ir", "Ir", "Ir", "Ir", "Ir", "Ir", "Ir", "Ir", "Ir", "Ir", "Ir", "Ir", "Ir", "Ir"], "cartesian_positions_angstrom": [[-0.814, 6.873, -13.786], [-3.462, 9.498, -13.753], [-5.54, 7.563, -13.729], [1.827, 4.148, -13.722], [-0.118, 2.181, -13.707], [-2.779, 4.818, -13.695], [-3.883, 11.857, -12.45], [-5.075, 5.217, -12.446], [-5.736, 9.85, -12.345], [-0.483, 4.551, -12.369], [1.521, 6.491, -12.381], [-3.134, 7.226, -12.229], [-0.842, 6.945, -11.223], [-3.293, 9.5, -11.149], [-0.141, 2.184, -10.972], [1.845, 4.118, -11.033], [-5.627, 7.488, -11.081], [-2.785, 4.806, -10.967], [-3.882, 11.855, -9.897], [-3.768, 6.694, -9.823], [-5.931, 9.807, -9.792], [-0.454, 4.483, -9.722], [1.864, 6.048, -9.545], [0.104, 7.568, -9.026], [-3.901, 9.679, -8.449], [0.014, 1.85, -8.277], [-0.085, 4.152, -7.206], [-3.958, 7.347, -7.028], [-4.004, 11.711, -6.992], [-4.039, 4.783, -6.898], [-2.002, 8.026, -5.663], [-5.983, 8.006, -5.682], [1.945, 4.014, -5.719], [-2.016, 4.044, -5.669], [-2.007, 6.022, -4.256], [-2.007, 10.037, -4.256], [2.007, 2.007, -4.256], [2.007, 6.022, -4.256], [0.0, 6.022, -2.844], [-4.015, 6.022, -2.844], [-4.015, 10.037, -2.844], [0.0, 2.007, -2.844], [0.0, 8.029, -1.422], [-4.015, 8.029, -1.422], [0.0, 0.0, -1.422], [0.0, 4.015, -1.422], [-2.007, 8.029, 0.0], [-6.022, 8.029, 0.0], [2.007, 4.015, 0.0], [-2.007, 4.015, 0.0], [-2.007, 6.022, 1.411], [-2.007, 10.037, 1.411], [2.007, 2.007, 1.411], [2.007, 6.022, 1.411], [0.0, 6.022, 2.822], [-4.015, 6.022, 2.822], [-4.015, 10.037, 2.822], [0.0, 2.007, 2.822], [0.0, 8.029, 4.245], [-4.015, 8.029, 4.245], [0.0, 0.0, 4.245], [0.0, 4.015, 4.245], [-2.021, 8.056, 5.668], [-6.022, 8.02, 5.693], [2.015, 4.033, 5.654], [-1.999, 4.059, 5.658], [1.955, 6.056, 7.044], [2.014, 2.031, 7.053], [-1.94, 6.072, 7.102], [-2.011, 10.03, 7.138], [-3.975, 6.007, 8.501], [-0.013, 2.164, 8.428], [0.052, 6.288, 8.545], [-4.067, 10.133, 8.576], [-0.42, 4.238, 9.763], [-4.001, 8.039, 9.876], [3.844, 4.25, 9.874], [-3.608, 4.602, 10.617], [-1.773, 6.84, 11.069], [-6.119, 7.128, 11.269], [1.962, 5.865, 11.547], [-1.464, 4.428, 11.949], [-3.893, 7.347, 12.288], [-1.473, 8.954, 12.295], [1.779, 2.325, 12.3], [-0.033, 0.579, 12.278], [1.272, 4.405, 13.482], [-4.021, 9.416, 13.6], [-3.413, 4.86, 13.63], [-1.393, 6.809, 13.678], [-0.776, 2.55, 13.646], [-6.264, 7.241, 13.72], [1.543, 1.797, 14.735], [-1.094, 4.633, 14.865], [3.508, 3.914, 14.903], [0.878, 6.58, 14.991], [-3.777, 7.15, 14.974], [-1.679, 9.168, 15.064], [1.243, 4.228, 16.219], [-0.734, 2.193, 16.276], [-4.135, 9.568, 16.264], [-6.094, 7.558, 16.306], [-3.378, 4.898, 16.331], [-1.484, 6.876, 16.355], [3.582, 3.853, 17.609], [-1.775, 9.214, 17.668], [0.937, 6.536, 17.63], [1.609, 1.89, 17.584], [-3.792, 7.23, 17.68], [-1.087, 4.526, 17.66], [-4.094, 9.557, 19.012], [-1.463, 6.875, 19.02], [1.285, 4.217, 18.97], [-6.132, 7.548, 19.022], [-3.417, 4.891, 19.012], [-0.771, 2.169, 18.996], [-3.774, 7.218, 20.369], [-1.079, 4.538, 20.336], [1.577, 1.877, 20.276], [-1.75, 9.236, 20.342], [0.907, 6.55, 20.309], [3.6, 3.862, 20.352], [-3.427, 4.863, 21.668], [-0.77, 2.189, 21.66], [-6.113, 7.553, 21.688], [-1.421, 6.888, 21.653], [1.257, 4.213, 21.667], [-4.096, 9.557, 21.681]]}}, {"contact_face": "(110)", "contact_strains_percent": [4.4, -1.5], "area_angstrom2": 64.5, "formula": "Al21As31Ga16Ir59", "electron_barrier_eV": 1.04, "hole_barrier_eV": 0.7, "interface_energy_J_per_m2": null, "rough_electron_barriers_at_the_semiconductors_upper_and_lower_faces_from_the_field_in_its_middle_eV": [1.34, 0.74], "depth_of_the_deepest_atom_whose_bonding_differs_from_the_bulks_angstrom": 4.3, "k_mesh": [4, 4, 1], "largest_force_eV_per_angstrom": 0.097, "relaxation_settled": true, "thickest_mixed_layer_angstrom": 2.3, "contact_atoms": 59, "contact_atoms_over_3.6_angstrom_from_the_semiconductors": 32, "structure_from_the_learned_potential": {"lattice_angstrom": [[8.029, 0.0, 0.0], [0.0, 8.029, 0.0], [2.927, -2.086, 36.586]], "species": ["Ir", "Ir", "Ir", "Ir", "Ir", "Ir", "Ir", "Ir", "Ir", "Ir", "Ir", "Ir", "Ir", "Ir", "Ir", "Ir", "Ir", "Ir", "Al", "Al", "Al", "Al", "Ir", "As", "As", "As", "Ga", "Ga", "Ga", "Ga", "As", "As", "As", "As", "Al", "Al", "Al", "Al", "As", "As", "As", "As", "Ga", "Ga", "Ga", "Ga", "As", "As", "As", "As", "Al", "Al", "Al", "Al", "As", "As", "As", "As", "Ga", "Ga", "Ga", "Ga", "As", "As", "As", "As", "Al", "Al", "Al", "Al", "As", "As", "As", "As", "Ga", "Ga", "Ga", "Ga", "As", "As", "As", "Ir", "As", "Al", "Al", "Ir", "Ir", "Ir", "Al", "Al", "Al", "Ir", "Ir", "Ir", "Ir", "Ir", "Ir", "Ir", "Ir", "Ir", "Ir", "Ir", "Ir", "Ir", "Ir", "Ir", "Ir", "Ir", "Ir", "Ir", "Ir", "Ir", "Ir", "Ir", "Ir", "Ir", "Ir", "Ir", "Ir", "Ir", "Ir", "Ir", "Ir", "Ir", "Ir", "Ir", "Ir"], "cartesian_positions_angstrom": [[5.231, 0.66, -13.446], [5.231, 3.356, -13.446], [1.218, 3.35, -13.455], [1.22, 0.664, -13.457], [1.231, 6.024, -13.392], [5.242, 6.023, -13.391], [3.221, 4.672, -12.146], [3.22, 7.376, -12.151], [7.244, 4.667, -12.139], [7.245, 7.382, -12.133], [3.235, 2.008, -12.105], [7.242, 2.009, -12.06], [5.231, 0.714, -10.802], [5.236, 3.306, -10.798], [1.22, 3.338, -10.753], [1.217, 0.679, -10.752], [1.33, 6.024, -10.616], [5.341, 6.025, -10.613], [3.23, 4.587, -9.646], [3.23, 7.461, -9.649], [7.189, 4.506, -9.651], [7.186, 7.537, -9.646], [3.332, 2.007, -9.169], [0.952, 2.009, -8.694], [0.648, 6.023, -8.228], [4.632, 6.024, -8.15], [3.958, 3.564, -7.253], [3.957, 0.452, -7.253], [8.037, 0.115, -6.998], [8.034, 3.902, -7.002], [5.951, 0.069, -5.714], [5.95, 3.945, -5.715], [2.063, 0.028, -5.648], [2.062, 3.986, -5.65], [6.022, 6.022, -4.256], [6.022, 2.007, -4.256], [2.007, 6.022, -4.256], [2.007, 2.007, -4.256], [0.0, 6.022, -2.844], [0.0, 2.007, -2.844], [4.015, 6.022, -2.844], [4.015, 2.007, -2.844], [0.0, 0.0, -1.422], [0.0, 4.015, -1.422], [4.015, 0.0, -1.422], [4.015, 4.015, -1.422], [6.022, 0.0, 0.0], [6.022, 4.015, 0.0], [2.007, 0.0, 0.0], [2.007, 4.015, 0.0], [6.022, 6.022, 1.411], [6.022, 2.007, 1.411], [2.007, 6.022, 1.411], [2.007, 2.007, 1.411], [0.0, 6.022, 2.822], [0.0, 2.007, 2.822], [4.015, 6.022, 2.822], [4.015, 2.007, 2.822], [0.0, 0.0, 4.245], [0.0, 4.015, 4.245], [4.015, 0.0, 4.245], [4.015, 4.015, 4.245], [6.026, -0.035, 5.671], [6.017, 4.06, 5.676], [2.01, -0.024, 5.691], [2.008, 4.013, 5.646], [6.02, 2.008, 6.996], [2.032, 2.022, 7.057], [1.996, 5.976, 7.108], [6.022, 6.034, 7.179], [8.009, 2.072, 8.388], [4.062, 1.941, 8.426], [3.97, 5.963, 8.584], [0.03, 6.031, 8.592], [0.172, 0.143, 9.887], [4.126, 3.884, 9.943], [3.598, 8.018, 9.95], [0.009, 3.971, 9.992], [5.886, 7.87, 11.142], [2.093, 3.302, 11.282], [6.071, 3.979, 11.544], [1.938, 0.818, 11.576], [0.438, 6.833, 12.438], [4.302, 1.383, 12.501], [7.936, 1.715, 12.56], [6.335, 7.857, 13.528], [2.147, 2.661, 13.683], [6.081, 2.725, 13.717], [6.058, 5.317, 13.784], [2.264, 8.03, 13.911], [2.186, 5.161, 13.912], [0.199, 6.59, 15.009], [4.195, 1.277, 15.02], [4.127, 6.603, 14.985], [0.109, 1.271, 15.058], [0.142, 3.922, 15.076], [4.122, 3.939, 15.106], [6.16, 7.945, 16.314], [2.152, 2.587, 16.356], [6.151, 2.608, 16.402], [6.18, 5.278, 16.4], [2.132, 7.952, 16.438], [2.144, 5.293, 16.444], [0.138, 6.62, 17.739], [4.15, 6.618, 17.72], [0.135, 1.258, 17.756], [4.156, 1.25, 17.742], [0.142, 3.942, 17.739], [4.182, 3.942, 17.756], [6.162, 7.95, 19.082], [2.142, 7.955, 19.154], [6.163, 2.588, 19.114], [2.15, 2.595, 19.091], [6.165, 5.283, 19.106], [2.144, 5.272, 19.128], [4.16, 1.261, 20.43], [0.137, 1.261, 20.44], [4.15, 3.934, 20.44], [0.145, 3.935, 20.428], [4.16, 6.614, 20.414], [0.135, 6.614, 20.452], [2.144, 2.602, 21.76], [6.162, 2.602, 21.758], [2.147, 5.271, 21.761], [6.16, 5.272, 21.74], [2.165, 7.952, 21.806], [6.172, 7.952, 21.792]]}, "structure_relaxed_in_r2scan": {"lattice_angstrom": [[8.029, 0.0, 0.0], [0.0, 8.029, 0.0], [2.959, -2.097, 36.571]], "species": ["Ir", "Ir", "Ir", "Ir", "Ir", "Ir", "Ir", "Ir", "Ir", "Ir", "Ir", "Ir", "Ir", "Ir", "Ir", "Ir", "Ir", "Ir", "Al", "Al", "Al", "Al", "Ir", "As", "As", "As", "Ga", "Ga", "Ga", "Ga", "As", "As", "As", "As", "Al", "Al", "Al", "Al", "As", "As", "As", "As", "Ga", "Ga", "Ga", "Ga", "As", "As", "As", "As", "Al", "Al", "Al", "Al", "As", "As", "As", "As", "Ga", "Ga", "Ga", "Ga", "As", "As", "As", "As", "Al", "Al", "Al", "Al", "As", "As", "As", "As", "Ga", "Ga", "Ga", "Ga", "As", "As", "As", "Ir", "As", "Al", "Al", "Ir", "Ir", "Ir", "Al", "Al", "Al", "Ir", "Ir", "Ir", "Ir", "Ir", "Ir", "Ir", "Ir", "Ir", "Ir", "Ir", "Ir", "Ir", "Ir", "Ir", "Ir", "Ir", "Ir", "Ir", "Ir", "Ir", "Ir", "Ir", "Ir", "Ir", "Ir", "Ir", "Ir", "Ir", "Ir", "Ir", "Ir", "Ir", "Ir", "Ir", "Ir"], "cartesian_positions_angstrom": [[5.195, 0.665, -13.45], [5.194, 3.352, -13.457], [1.166, 3.348, -13.455], [1.17, 0.671, -13.456], [1.183, 6.027, -13.419], [5.186, 6.025, -13.418], [3.189, 4.664, -12.147], [3.192, 7.378, -12.15], [7.202, 4.676, -12.139], [7.205, 7.374, -12.137], [3.202, 2.007, -12.121], [7.209, 2.01, -12.088], [5.195, 0.718, -10.793], [5.192, 3.306, -10.789], [1.169, 3.336, -10.77], [1.161, 0.687, -10.77], [1.307, 6.025, -10.656], [5.292, 6.023, -10.668], [3.184, 4.572, -9.652], [3.184, 7.477, -9.658], [7.121, 4.444, -9.659], [7.118, 7.591, -9.661], [3.293, 2.007, -9.178], [0.897, 2.007, -8.635], [0.538, 6.022, -8.268], [4.605, 6.025, -8.191], [3.977, 3.55, -7.279], [3.978, 0.461, -7.28], [8.083, 0.134, -6.984], [8.081, 3.88, -6.985], [5.968, 0.068, -5.738], [5.966, 3.947, -5.739], [2.101, 0.02, -5.649], [2.099, 3.994, -5.649], [6.022, 6.022, -4.256], [6.022, 2.007, -4.256], [2.007, 6.022, -4.256], [2.007, 2.007, -4.256], [0.0, 6.022, -2.844], [0.0, 2.007, -2.844], [4.015, 6.022, -2.844], [4.015, 2.007, -2.844], [0.0, 0.0, -1.422], [0.0, 4.015, -1.422], [4.015, 0.0, -1.422], [4.015, 4.015, -1.422], [6.022, 0.0, 0.0], [6.022, 4.015, 0.0], [2.007, 0.0, 0.0], [2.007, 4.015, 0.0], [6.022, 6.022, 1.411], [6.022, 2.007, 1.411], [2.007, 6.022, 1.411], [2.007, 2.007, 1.411], [0.0, 6.022, 2.822], [0.0, 2.007, 2.822], [4.015, 6.022, 2.822], [4.015, 2.007, 2.822], [0.0, 0.0, 4.245], [0.0, 4.015, 4.245], [4.015, 0.0, 4.245], [4.015, 4.015, 4.245], [6.027, -0.026, 5.668], [6.019, 4.069, 5.667], [2.011, -0.008, 5.685], [2.008, 4.035, 5.641], [6.033, 2.022, 7.004], [2.042, 2.046, 7.057], [1.997, 5.995, 7.121], [6.016, 6.042, 7.184], [8.026, 2.124, 8.394], [4.073, 1.98, 8.431], [3.973, 5.991, 8.603], [0.021, 6.066, 8.611], [0.155, 0.197, 9.894], [4.139, 3.915, 9.975], [3.574, 8.078, 9.939], [0.042, 4.013, 10.024], [5.884, 7.73, 11.175], [2.115, 3.29, 11.269], [6.094, 3.988, 11.542], [1.932, 0.827, 11.602], [0.493, 6.794, 12.432], [4.306, 1.374, 12.478], [7.852, 1.604, 12.51], [6.301, 7.844, 13.614], [2.097, 2.646, 13.691], [6.082, 2.678, 13.728], [6.054, 5.279, 13.764], [2.247, 8.013, 13.908], [2.177, 5.155, 13.883], [0.186, 6.579, 15.016], [4.191, 1.249, 15.017], [4.119, 6.576, 15.009], [0.11, 1.274, 15.067], [0.123, 3.91, 15.088], [4.116, 3.909, 15.097], [6.152, 7.933, 16.334], [2.137, 2.574, 16.357], [6.139, 2.596, 16.395], [6.16, 5.261, 16.401], [2.133, 7.94, 16.433], [2.136, 5.274, 16.42], [0.131, 6.606, 17.734], [4.143, 6.602, 17.73], [0.13, 1.249, 17.742], [4.15, 1.247, 17.73], [0.121, 3.929, 17.737], [4.163, 3.928, 17.75], [6.151, 7.942, 19.073], [2.137, 7.938, 19.127], [6.157, 2.582, 19.106], [2.14, 2.587, 19.092], [6.149, 5.273, 19.093], [2.133, 5.265, 19.111], [4.16, 1.252, 20.422], [0.126, 1.249, 20.429], [4.137, 3.926, 20.434], [0.143, 3.922, 20.423], [4.157, 6.607, 20.409], [0.122, 6.598, 20.429], [2.137, 2.589, 21.761], [6.149, 2.594, 21.762], [2.138, 5.261, 21.75], [6.153, 5.262, 21.741], [2.145, 7.942, 21.79], [6.156, 7.943, 21.782]]}}, {"contact_face": "(111)", "contact_strains_percent": [2.3, -1.5], "area_angstrom2": 96.7, "formula": "Al31As52Ga25Ir89", "electron_barrier_eV": 0.98, "hole_barrier_eV": 0.76, "interface_energy_J_per_m2": null, "k_mesh": [4, 2, 1], "largest_force_eV_per_angstrom": 0.13, "relaxation_settled": true, "thickest_mixed_layer_angstrom": 0.3, "contact_atoms": 89, "contact_atoms_over_3.6_angstrom_from_the_semiconductors": 57, "structure_from_the_learned_potential": {"lattice_angstrom": [[-8.029, 0.0, 0.0], [-4.015, -12.044, 0.0], [-2.958, -6.012, 38.341]], "species": ["Ir", "Ir", "Ir", "Ir", "Ir", "Ir", "Ir", "Ir", "Ir", "Ir", "Ir", "Ir", "Ir", "Ir", "Ir", "Ir", "Ir", "Ir", "Al", "Ir", "Ir", "Ir", "Ir", "Ir", "Ir", "Ir", "Ir", "Ir", "Ir", "Ir", "As", "As", "Ga", "Al", "Al", "Al", "Al", "Al", "As", "As", "As", "As", "As", "As", "As", "Ga", "Ga", "Ga", "Ga", "Ga", "Ga", "As", "As", "As", "As", "As", "As", "Al", "Al", "Al", "Al", "Al", "Al", "As", "As", "As", "As", "As", "As", "Ga", "Ga", "Ga", "Ga", "Ga", "Ga", "As", "As", "As", "As", "As", "As", "Al", "Al", "Al", "Al", "Al", "Al", "As", "As", "As", "As", "As", "As", "Ga", "Ga", "Ga", "Ga", "Ga", "Ga", "As", "As", "As", "As", "As", "As", "Al", "Al", "Al", "Al", "Al", "Al", "As", "As", "As", "As", "As", "As", "Ga", "Ga", "Ga", "Ga", "Ga", "Ga", "As", "As", "As", "As", "As", "As", "Al", "Al", "Al", "Al", "Al", "Al", "Al", "As", "Ir", "Ir", "Ir", "Ir", "Ir", "Ir", "Ir", "Ir", "Ir", "Ir", "Ir", "Ir", "Ir", "Ir", "Ir", "Ir", "Ir", "Ir", "Ir", "Ir", "Ir", "Ir", "Ir", "Ir", "Ir", "Ir", "Ir", "Ir", "Ir", "Ir", "Ir", "Ir", "Ir", "Ir", "Ir", "Ir", "Ir", "Ir", "Ir", "Ir", "Ir", "Ir", "Ir", "Ir", "Ir", "Ir", "Ir", "Ir", "Ir", "Ir", "Ir", "Ir", "Ir", "Ir", "Ir", "Ir", "Ir", "Ir", "Ir", "Ir"], "cartesian_positions_angstrom": [[-9.097, -4.008, -14.558], [-5.061, -1.6, -14.542], [-6.411, -4.005, -14.556], [-6.414, -8.819, -14.538], [-7.752, -1.59, -14.533], [-9.086, -8.817, -14.533], [-7.761, -6.416, -14.54], [-2.4, -1.578, -14.518], [-2.389, -6.408, -14.51], [-3.723, -4.005, -14.506], [-5.055, -6.432, -14.49], [-5.094, -11.238, -14.484], [-3.718, -8.83, -14.48], [-10.414, -11.204, -14.468], [-7.735, -11.241, -14.481], [-6.398, -2.383, -12.331], [-7.751, 0.009, -12.321], [-1.05, -2.358, -12.318], [-7.753, -9.638, -12.375], [-7.724, -4.797, -12.324], [-9.06, -7.234, -12.321], [-5.125, -4.806, -12.3], [-5.083, -0.054, -12.291], [-3.736, -2.383, -12.287], [-6.435, -7.186, -12.296], [-5.143, -9.639, -12.286], [-10.332, -9.653, -12.229], [-3.687, -7.28, -12.201], [-2.418, -4.868, -12.19], [-6.417, -12.032, -12.086], [-8.959, -3.933, -10.471], [-5.111, -8.072, -10.436], [-3.995, -3.982, -10.323], [-6.372, -5.757, -10.232], [-2.212, -6.444, -10.207], [-2.115, -1.488, -10.154], [-6.138, -1.37, -10.099], [-5.845, -10.659, -10.104], [-10.02, -10.747, -10.085], [-7.934, -10.097, -8.677], [-4.093, -1.993, -8.619], [-8.09, -1.823, -8.551], [-8.193, -6.068, -8.58], [-4.135, -5.958, -8.536], [-3.979, -10.162, -8.465], [-8.076, -3.968, -7.187], [-8.02, -8.073, -7.178], [-7.981, -11.993, -7.107], [-4.013, -8.056, -7.102], [-4.034, -3.992, -7.044], [-7.971, -0.015, -6.962], [-10.015, -8.04, -5.701], [-2.005, -3.996, -5.675], [-6.036, -8.041, -5.697], [-6.079, -4.006, -5.691], [-9.958, -12.048, -5.638], [-6.012, -12.046, -5.643], [-10.037, -10.037, -4.256], [-2.007, -6.022, -4.256], [-6.022, -10.037, -4.256], [-6.022, -6.022, -4.256], [-6.022, -2.007, -4.256], [-2.007, -2.007, -4.256], [-8.029, -10.037, -2.844], [-8.029, -6.022, -2.844], [-4.015, -10.037, -2.844], [-4.015, -6.022, -2.844], [-4.015, -2.007, -2.844], [-8.029, -2.007, -2.844], [-8.029, -8.029, -1.422], [-8.029, -4.015, -1.422], [-4.015, -8.029, -1.422], [-4.015, -4.015, -1.422], [-8.029, -12.044, -1.422], [0.0, 0.0, -1.422], [-10.037, -8.029, 0.0], [-2.007, -4.015, 0.0], [-6.022, -8.029, 0.0], [-6.022, -4.015, 0.0], [-10.037, -12.044, 0.0], [-6.022, -12.044, 0.0], [-10.037, -10.037, 1.411], [-2.007, -6.022, 1.411], [-6.022, -10.037, 1.411], [-6.022, -6.022, 1.411], [-6.022, -2.007, 1.411], [-2.007, -2.007, 1.411], [-8.029, -10.037, 2.822], [-8.029, -6.022, 2.822], [-4.015, -10.037, 2.822], [-4.015, -6.022, 2.822], [-4.015, -2.007, 2.822], [-8.029, -2.007, 2.822], [-8.029, -8.029, 4.245], [-8.029, -4.015, 4.245], [-4.015, -8.029, 4.245], [-4.015, -4.015, 4.245], [-8.029, -12.044, 4.245], [0.0, 0.0, 4.245], [-10.037, -8.039, 5.669], [-2.003, -3.997, 5.674], [-6.021, -8.039, 5.67], [-6.025, -3.998, 5.675], [-10.046, -12.064, 5.676], [-6.011, -12.064, 5.676], [-6.039, -6.016, 7.052], [-10.024, -6.016, 7.05], [-10.052, -10.056, 7.068], [-6.009, -10.055, 7.068], [-6.049, -2.008, 7.128], [-1.983, -2.008, 7.128], [-4.017, -6.034, 8.432], [-8.031, -10.054, 8.438], [-4.016, -1.987, 8.494], [-8.033, -5.968, 8.481], [-4.015, -10.104, 8.523], [-8.03, -2.021, 8.62], [-8.03, -8.018, 9.776], [-4.015, -8.041, 9.825], [-4.013, -4.035, 9.838], [-8.025, -12.008, 9.916], [-8.03, -4.052, 10.055], [-8.027, -0.011, 10.071], [-6.048, -8.065, 11.295], [-10.012, -8.071, 11.296], [-5.885, -4.085, 11.401], [-2.144, -4.088, 11.403], [-9.957, -12.014, 11.432], [-6.095, -12.014, 11.434], [-2.529, -1.995, 12.812], [-5.5, -1.991, 12.813], [-2.492, -6.09, 12.867], [-5.542, -6.08, 12.87], [-6.333, -10.018, 12.923], [-9.724, -10.023, 12.929], [-8.028, -7.506, 13.016], [-8.029, -2.79, 13.223], [-8.028, -9.26, 14.673], [-4.016, -6.751, 14.735], [-4.016, -1.923, 14.784], [-9.368, -6.711, 14.979], [-6.693, -6.711, 14.978], [-8.03, -4.384, 14.996], [-2.688, -4.354, 15.002], [-5.305, -9.166, 15.002], [-5.341, -4.355, 15.0], [-10.753, -9.161, 15.005], [-9.386, -11.589, 15.001], [-6.672, -11.591, 15.001], [-1.357, -1.896, 15.03], [-6.673, -1.894, 15.033], [-4.013, -11.543, 15.041], [-6.703, -9.959, 17.154], [-9.356, -9.961, 17.154], [-2.674, -7.54, 17.176], [-5.352, -7.539, 17.168], [-8.03, -7.613, 17.164], [-4.014, -5.165, 17.18], [-2.685, -2.735, 17.204], [-5.34, -2.737, 17.201], [-4.012, -0.365, 17.196], [-1.341, -0.331, 17.214], [-6.691, -0.336, 17.216], [-9.375, -5.147, 17.214], [-6.685, -5.15, 17.21], [-8.03, -2.785, 17.234], [-4.013, -9.973, 17.231], [-5.357, -10.772, 19.408], [-8.027, -10.786, 19.373], [-2.676, -1.154, 19.4], [-10.7, -10.783, 19.412], [-5.35, -1.149, 19.384], [-4.014, -3.572, 19.407], [-8.03, -1.162, 19.377], [-6.685, -3.566, 19.408], [-5.342, -5.968, 19.391], [-1.343, -3.574, 19.423], [-8.03, -5.982, 19.369], [-6.69, -8.381, 19.374], [-2.685, -5.973, 19.398], [-9.371, -8.391, 19.382], [-4.014, -8.376, 19.381], [-6.688, -11.608, 21.652], [-9.356, -11.621, 21.625], [-4.007, -1.974, 21.61], [-4.012, -11.594, 21.582], [-6.684, -1.977, 21.618], [-5.354, -4.398, 21.647], [-1.342, -1.961, 21.61], [-8.027, -4.386, 21.627], [-6.696, -6.807, 21.607], [-2.674, -4.379, 21.66], [-9.362, -6.765, 21.634], [-8.03, -9.199, 21.592], [-4.018, -6.787, 21.622], [-10.701, -9.176, 21.627], [-5.356, -9.195, 21.622]]}, "structure_relaxed_in_r2scan": {"lattice_angstrom": [[-8.029, 0.0, 0.0], [-4.015, -12.044, 0.0], [-3.009, -6.013, 38.371]], "species": ["Ir", "Ir", "Ir", "Ir", "Ir", "Ir", "Ir", "Ir", "Ir", "Ir", "Ir", "Ir", "Ir", "Ir", "Ir", "Ir", "Ir", "Ir", "Al", "Ir", "Ir", "Ir", "Ir", "Ir", "Ir", "Ir", "Ir", "Ir", "Ir", "Ir", "As", "As", "Ga", "Al", "Al", "Al", "Al", "Al", "As", "As", "As", "As", "As", "As", "As", "Ga", "Ga", "Ga", "Ga", "Ga", "Ga", "As", "As", "As", "As", "As", "As", "Al", "Al", "Al", "Al", "Al", "Al", "As", "As", "As", "As", "As", "As", "Ga", "Ga", "Ga", "Ga", "Ga", "Ga", "As", "As", "As", "As", "As", "As", "Al", "Al", "Al", "Al", "Al", "Al", "As", "As", "As", "As", "As", "As", "Ga", "Ga", "Ga", "Ga", "Ga", "Ga", "As", "As", "As", "As", "As", "As", "Al", "Al", "Al", "Al", "Al", "Al", "As", "As", "As", "As", "As", "As", "Ga", "Ga", "Ga", "Ga", "Ga", "Ga", "As", "As", "As", "As", "As", "As", "Al", "Al", "Al", "Al", "Al", "Al", "Al", "As", "Ir", "Ir", "Ir", "Ir", "Ir", "Ir", "Ir", "Ir", "Ir", "Ir", "Ir", "Ir", "Ir", "Ir", "Ir", "Ir", "Ir", "Ir", "Ir", "Ir", "Ir", "Ir", "Ir", "Ir", "Ir", "Ir", "Ir", "Ir", "Ir", "Ir", "Ir", "Ir", "Ir", "Ir", "Ir", "Ir", "Ir", "Ir", "Ir", "Ir", "Ir", "Ir", "Ir", "Ir", "Ir", "Ir", "Ir", "Ir", "Ir", "Ir", "Ir", "Ir", "Ir", "Ir", "Ir", "Ir", "Ir", "Ir", "Ir", "Ir"], "cartesian_positions_angstrom": [[-9.05, -4.018, -14.559], [-5.034, -1.611, -14.561], [-6.371, -4.006, -14.557], [-6.378, -8.838, -14.552], [-7.715, -1.588, -14.53], [-9.055, -8.833, -14.543], [-7.719, -6.419, -14.539], [-2.357, -1.592, -14.546], [-2.359, -6.403, -14.522], [-3.693, -4.004, -14.531], [-5.018, -6.428, -14.509], [-5.037, -11.257, -14.482], [-3.688, -8.834, -14.508], [-10.38, -11.234, -14.491], [-7.702, -11.249, -14.494], [-6.37, -2.389, -12.323], [-7.7, -0.023, -12.264], [-1.02, -2.381, -12.343], [-7.733, -9.631, -12.403], [-7.701, -4.821, -12.339], [-9.039, -7.251, -12.34], [-5.085, -4.813, -12.317], [-5.027, -0.064, -12.327], [-3.695, -2.382, -12.34], [-6.41, -7.195, -12.303], [-5.084, -9.662, -12.321], [-10.326, -9.684, -12.264], [-3.664, -7.295, -12.238], [-2.385, -4.861, -12.229], [-6.376, -12.034, -12.112], [-8.928, -3.937, -10.48], [-5.096, -8.102, -10.457], [-3.987, -3.902, -10.36], [-6.371, -5.754, -10.232], [-2.237, -6.435, -10.218], [-2.14, -1.522, -10.166], [-6.225, -1.35, -10.105], [-5.836, -10.672, -10.1], [-10.052, -10.788, -10.128], [-7.927, -10.098, -8.693], [-4.141, -1.964, -8.606], [-8.135, -1.833, -8.518], [-8.206, -6.083, -8.58], [-4.164, -5.947, -8.549], [-3.977, -10.169, -8.452], [-8.099, -3.984, -7.183], [-8.015, -8.087, -7.172], [-7.986, -11.965, -7.102], [-4.017, -8.048, -7.114], [-4.055, -3.969, -7.051], [-7.975, -0.012, -6.941], [-10.02, -8.042, -5.705], [-2.022, -3.997, -5.678], [-6.033, -8.042, -5.695], [-6.098, -4.006, -5.693], [-9.957, -12.045, -5.629], [-6.022, -12.044, -5.637], [-10.037, -10.037, -4.256], [-2.007, -6.022, -4.256], [-6.022, -10.037, -4.256], [-6.022, -6.022, -4.256], [-6.022, -2.007, -4.256], [-2.007, -2.007, -4.256], [-8.029, -10.037, -2.844], [-8.029, -6.022, -2.844], [-4.015, -10.037, -2.844], [-4.015, -6.022, -2.844], [-4.015, -2.007, -2.844], [-8.029, -2.007, -2.844], [-8.029, -8.029, -1.422], [-8.029, -4.015, -1.422], [-4.015, -8.029, -1.422], [-4.015, -4.015, -1.422], [-8.029, -12.044, -1.422], [0.0, 0.0, -1.422], [-10.037, -8.029, 0.0], [-2.007, -4.015, 0.0], [-6.022, -8.029, 0.0], [-6.022, -4.015, 0.0], [-10.037, -12.044, 0.0], [-6.022, -12.044, 0.0], [-10.037, -10.037, 1.411], [-2.007, -6.022, 1.411], [-6.022, -10.037, 1.411], [-6.022, -6.022, 1.411], [-6.022, -2.007, 1.411], [-2.007, -2.007, 1.411], [-8.029, -10.037, 2.822], [-8.029, -6.022, 2.822], [-4.015, -10.037, 2.822], [-4.015, -6.022, 2.822], [-4.015, -2.007, 2.822], [-8.029, -2.007, 2.822], [-8.029, -8.029, 4.245], [-8.029, -4.015, 4.245], [-4.015, -8.029, 4.245], [-4.015, -4.015, 4.245], [-8.029, -12.044, 4.245], [0.0, 0.0, 4.245], [-10.038, -8.041, 5.66], [-2.005, -4.005, 5.669], [-6.021, -8.041, 5.659], [-6.025, -4.005, 5.669], [-10.047, -12.069, 5.668], [-6.012, -12.068, 5.668], [-6.034, -6.026, 7.056], [-10.023, -6.026, 7.055], [-10.054, -10.057, 7.065], [-6.006, -10.056, 7.064], [-6.046, -2.015, 7.124], [-1.982, -2.015, 7.124], [-4.014, -6.059, 8.441], [-8.03, -10.048, 8.428], [-4.014, -1.996, 8.49], [-8.029, -5.972, 8.484], [-4.016, -10.117, 8.519], [-8.029, -2.037, 8.615], [-8.03, -8.022, 9.786], [-4.013, -8.068, 9.84], [-4.01, -4.051, 9.829], [-8.03, -12.004, 9.894], [-8.025, -4.064, 10.07], [-8.031, -0.028, 10.067], [-6.055, -8.072, 11.306], [-10.003, -8.076, 11.309], [-5.871, -4.079, 11.399], [-2.148, -4.081, 11.399], [-9.953, -12.011, 11.406], [-6.109, -12.011, 11.41], [-2.534, -1.973, 12.831], [-5.485, -1.967, 12.829], [-2.484, -6.086, 12.893], [-5.532, -6.084, 12.891], [-6.303, -10.022, 12.943], [-9.75, -10.03, 12.946], [-8.026, -7.504, 13.057], [-8.022, -2.755, 13.188], [-8.023, -9.233, 14.741], [-4.011, -6.69, 14.802], [-4.011, -1.91, 14.834], [-9.36, -6.676, 15.0], [-6.686, -6.679, 14.994], [-8.026, -4.312, 15.017], [-2.684, -4.313, 15.017], [-5.303, -9.129, 15.004], [-5.338, -4.315, 15.012], [-10.746, -9.131, 15.012], [-9.372, -11.558, 15.013], [-6.675, -11.563, 15.014], [-1.337, -1.866, 15.022], [-6.678, -1.87, 15.026], [-4.009, -11.503, 15.051], [-6.686, -9.938, 17.181], [-9.361, -9.942, 17.176], [-2.67, -7.531, 17.184], [-5.358, -7.536, 17.183], [-8.029, -7.577, 17.188], [-4.016, -5.148, 17.197], [-2.678, -2.727, 17.214], [-5.343, -2.731, 17.208], [-4.018, -0.336, 17.208], [-1.345, -0.309, 17.214], [-6.691, -0.314, 17.211], [-9.371, -5.126, 17.22], [-6.689, -5.132, 17.222], [-8.025, -2.759, 17.252], [-4.009, -9.96, 17.246], [-5.359, -10.77, 19.431], [-8.03, -10.778, 19.397], [-2.677, -1.148, 19.421], [-10.702, -10.776, 19.437], [-5.354, -1.143, 19.406], [-4.021, -3.555, 19.414], [-8.031, -1.145, 19.409], [-6.688, -3.56, 19.442], [-5.344, -5.954, 19.418], [-1.344, -3.556, 19.441], [-8.03, -5.969, 19.39], [-6.692, -8.376, 19.401], [-2.685, -5.958, 19.417], [-9.375, -8.383, 19.398], [-4.017, -8.369, 19.401], [-6.7, -11.603, 21.643], [-9.373, -11.623, 21.633], [-4.02, -1.968, 21.622], [-4.027, -11.606, 21.612], [-6.695, -1.977, 21.631], [-5.359, -4.392, 21.657], [-1.357, -1.96, 21.629], [-8.042, -4.395, 21.639], [-6.702, -6.791, 21.61], [-2.683, -4.38, 21.66], [-9.376, -6.766, 21.625], [-8.039, -9.194, 21.611], [-4.025, -6.79, 21.622], [-10.708, -9.182, 21.631], [-5.362, -9.192, 21.632]]}}], "notes_on_the_results": {"why_null": "Values of interface_energy_J_per_m2 and interface_energy_with_no_reservoir_J_per_m2 that aren't known to be sound are left out.", "notes": ["in 3 of its 4 cells the two crystals have mixed, so the interface isn't abrupt: the barrier there is that of the mixed layer found, and not of the contact's own crystal and face, and the interface energy includes the heat of that reaction, as far as this thin cell and short search let it go", "the search could add or remove atoms at the chemical potentials given, as if from a reservoir", "along (001) this ordered alloy is a stack of pure planes, and the search tried only three of each face's four endings, so which parent compound's layer meets the contact, and a surplus of up to a plane, may come from that limit or from only a slight preference"]}, "run_times": ["structure search with the learned potential PET-MAD, 7 runs (127 to 197 atoms): 481 to 1,032 s each on 16 vCPUs (AMD EPYC, Intel Xeon).", "r²SCAN relaxation in our DFT code, 3 runs (127 to 135 atoms): 217 to 478 s each on 16 vCPUs (Intel Xeon).", "r²SCAN single point in our DFT code (135 atoms): 1,399 s on 16 vCPUs (Intel Xeon).", "r²SCAN single point in our DFT code, 2 runs (127 to 128 atoms): 188 to 245 s each on 16 vCPUs (Intel Xeon).", "r²SCAN relaxation in our DFT code (197 atoms): 353 s on 60 vCPUs (Intel Xeon).", "r²SCAN single point in our DFT code (197 atoms): 177 s on 60 vCPUs (Intel Xeon)."]}